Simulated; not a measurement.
{"formula": "Ba4CaTi5O15", "space_group": "P4/mmm", "property": "band gap under pressure", "method": {"name": "r²SCAN, from cells of slightly less and more volume with the shape and atoms relaxed, at 0 K", "program": "dft", "known_error": "In our tests of r²SCAN on nine mostly stiff crystals without moments, the gap's dE/d ln V was on average 1.0 eV from the measured one and its dE/dP 7 meV per GPa, though a soft crystal's error per GPa can be many times that."}, "notes": ["The remaining notes are on the crystal's structure and ground state.", "The gap in r²SCAN is typically 20 to 30% too narrow, by our tests."], "caution": "Some of these results are doubtful; see the notes after them.", "values": {"gap_slope_with_pressure_meV_per_GPa": 9.6, "gap_slope_with_log_volume_eV": -1.75, "least_direct_gap_slope_with_log_volume_eV": null, "hydrostatic_bulk_modulus_GPa": 183}, "structure": {"cell": {"a": 3.967, "c": 19.827}, "sites": [["Ba", "2g", 0, 0, 0.196], ["Ba", "2g", 0, 0, 0.3988], ["Ca", "1a", 0, 0, 0], ["Ti", "1d", 0.5, 0.5, 0.5], ["Ti", "2h", 0.5, 0.5, 0.095], ["Ti", "2h", 0.5, 0.5, 0.2975], ["O", "1c", 0.5, 0.5, 0], ["O", "2e", 0, 0.5, 0.5], ["O", "2h", 0.5, 0.5, 0.1966], ["O", "2h", 0.5, 0.5, 0.3988], ["O", "4i", 0, 0.5, 0.0925], ["O", "4i", 0, 0.5, 0.2974]], "relaxed_in": "r²SCAN", "starting_structure": "a calculated one from the Materials Project"}, "ground_state": {"method": "r²SCAN", "program": "dft", "energy_above_hull_meV_per_atom": 22, "band_gap_eV": 2.16, "magnetic_order": "none"}, "notes_on_the_results": {"notes": ["With 2% less and more volume (steps of 0.02 in ln V), and the shape and atoms relaxed, the pressure changes by +3.82 and −3.49 GPa, which is a bulk modulus of 183 GPa. Each 1% of volume changes a by 0.33% and c by 0.34%.", "The r²SCAN gap changes by +34 meV when squeezed and by −36 meV when stretched, so dE/d ln V is −1.75 eV and dE/dP is 9.6 meV per GPa.", "The least direct gap is given no slope, since the cell folds the bands of a smaller one.", "Its elastic constants didn't settle whether the structure is mechanically stable, and these results are for it with its symmetry kept."]}, "run_times": {"this_property": ["r²SCAN relaxation in a fixed cell, 5 runs (25 atoms, 128 k-points): from 9 s (2 steps) to 26 s (5 steps) on 16 vCPUs (AMD EPYC), summing to 84 s.", "r²SCAN single point with band energies (25 atoms, 32 k-points, bands at 25 k-points): 33 s on 4 vCPUs (AMD EPYC).", "r²SCAN single point with band energies, 2 runs (25 atoms, 32 k-points, bands at 26 k-points): 7 to 10 s each on 16 vCPUs (AMD EPYC).", "Together these used 29 vCPU-minutes."]}}